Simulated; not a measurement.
{"formula": "Eu5Si3O12F", "space_group": "P-1", "property": "plasma frequency and Fermi velocity", "method": {"name": "r²SCAN", "program": "The DFT code and BoltzTraP2 26.3.1", "known_error": "In our tests on 28 metals, its plasma frequencies missed the measured ones by 13% in the median and were mostly too high, most of all in the magnets Fe and FeSn, at 1.7 and 2.6 times the measured."}, "notes": ["BoltzTraP2 interpolated the bands from 1570 irreducible k-points. The sums over the Fermi surface are at 300 K, without spin–orbit coupling. The plasma frequency is Drude's, unscreened. All electrons are taken to have one mean free path λ, which isn't calculated. Correlations that make electrons heavier are left out.", "r²SCAN puts europium's filled 4f states too high, so the real crystal may be a semiconductor, with no Fermi surface.", "These are the figures of the magnetic order that is given, and can change much with that order.", "The remaining notes are on the crystal's structure and ground state.", "r²SCAN can make the volume of a compound of divalent Eu 5% too small. It also binds trivalent Eu too weakly, by about 0.6 eV for each Eu atom beyond its usual error, in our test against measurement.", "r²SCAN can choose the wrong magnetic order in a metal."], "caution": "Some of these results are doubtful; see the notes after them.", "values": {"plasma_frequency_eV": 0.16, "rms_fermi_velocity_1e5_m_per_s": 0.09, "resistivity_times_mean_free_path_1e-16_ohm_m2": 190, "lowest_plasma_frequency_eV": 0.12, "highest_plasma_frequency_eV": 0.2, "resistivity_times_mean_free_path_along_best_axis_1e-16_ohm_m2": 130, "resistivity_times_mean_free_path_along_worst_axis_1e-16_ohm_m2": 286, "spin_polarisation_of_current_percent": 100}, "structure": {"cell": {"a": 7.055, "b": 9.547, "c": 9.601, "alpha": 119.79, "beta": 90.61, "gamma": 90.41}, "sites": [["Eu", "2i", 0.0005, 0.1528, 0.34], ["Eu", "2i", 0.236, 0.5057, 0.745], ["Eu", "2i", 0.2507, 0.7456, 0.2555], ["Eu", "2i", 0.2612, 0.253, 0.9882], ["Eu", "2i", 0.4997, 0.8359, 0.6906], ["Si", "2i", 0.2326, 0.8987, 0.0287], ["Si", "2i", 0.2582, 0.1321, 0.6049], ["Si", "2i", 0.2603, 0.4759, 0.3653], ["O", "2i", 0.0572, 0.2264, 0.633], ["O", "2i", 0.0584, 0.8447, 0.1032], ["O", "2i", 0.0943, 0.4414, 0.2327], ["O", "2i", 0.2231, 0.8136, 0.8343], ["O", "2i", 0.2284, 0.3742, 0.4593], ["O", "2i", 0.2305, 0.0961, 0.1187], ["O", "2i", 0.2582, 0.0139, 0.6809], ["O", "2i", 0.2704, 0.6689, 0.4897], ["O", "2i", 0.284, 0.0346, 0.4104], ["O", "2i", 0.4193, 0.2718, 0.696], ["O", "2i", 0.4283, 0.8522, 0.0869], ["O", "2i", 0.4512, 0.4002, 0.2591], ["F", "2i", 0.2525, 0.5104, 0.9957]], "relaxed_in": "r²SCAN", "starting_structure": "a measured one from the Crystallography Open Database"}, "ground_state": {"method": "r²SCAN", "program": "dft", "energy_above_hull_meV_per_atom": 0, "magnetic_order": "ferromagnetic", "kind_of_order_is_decided_in_this_method": false}, "notes_on_the_results": {"notes": ["The plasma frequency is 0.20 eV at 16° from [110], 0.14 at 7° from [101] and 0.12 at 17° from [1−1−1], with a root mean square of 0.16.", "The resistivity times λ is 130 × 10⁻¹⁶ Ω m² at 16° from [110], 219 at 8° from [101] and 286 at 17° from [1−1−1], with a harmonic mean of 190.", "The mean plasma frequency is 0.16 eV for the majority spin and 0.00 eV for the minority spin, which add in squares. In these sums the two spins have 1.63 and 0.00 states per eV and atom. With one relaxation time, the current's spin polarisation is 100%, in favour of the majority spin.", "A plasma frequency under 0.2 eV may be mostly the k-mesh's noise.", "The remaining notes are on the crystal's structure and ground state.", "The crystal's relaxation began in space group P6_3/m with 42 atoms in the primitive cell, and didn't keep that symmetry.", "Its Eu has a moment of about 6 μB, which marks it as trivalent, or nearly so. The real trivalent ion has no moment in its ground state, since its orbital moment, which is left out here, cancels its spin. r²SCAN also puts its one empty majority-spin 4f level at or just above the Fermi level, which closes any real gap or makes it far too narrow.", "The magnetic order is undecided, since the lowest states are too close to rank with confidence.", "The ground state's Fermi level lies less than 0.1 eV above a gap of about 0.4 eV, with 4 electrons between them for every 42 atoms, and less than 0.1 eV below a gap of about 3.2 eV, with 6 holes between them for every 42 atoms. r²SCAN puts europium's filled 4f states too high, which often closes a gap, and then makes its magnetic order unreliable. In that functional the crystal's electrons nearly fill whole bands, so the real one may well be a semiconductor."]}, "run_times": {"this_property": ["r²SCAN single point with band energies, 21 runs (42 atoms, 175 k-points, spin-polarised): from 3.2 min (bands at 76 k-points) to 5.0 min (bands at 160 k-points) on 16 vCPUs (AMD EPYC), summing to 84 min.", "BoltzTraP2, band interpolation and Boltzmann transport, 4 runs (42 atoms, 13 bands): from 3 s (76 irreducible k-points) to 10 s (1,570 irreducible k-points) on 4 vCPUs (AMD EPYC), summing to 21 s.", "Together these used 22 vCPU-hours."]}}